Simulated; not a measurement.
{"formula": "ScCu2", "space_group": "I4/mmm", "property": "electric field gradients and quadrupole couplings", "method": {"name": "r²SCAN", "program": "our DFT code", "known_error": "In our tests on 74 crystals, 83 quadrupole couplings of various elements lay typically 10% from the measured ones, and within 25% four times in five, though small ones can be far off."}, "notes": ["The gradients are for atoms at rest. Vzz is the tensor's principal value of largest size. A coupling is the size of eQVzz/h, for the isotope's tabulated quadrupole moment Q (Stone, IAEA, INDC(NDS)-0833, 2021)."], "caution": "Some of these results are doubtful; see the notes after them.", "values": {"sites": {"Sc": {"Vzz_1e21_V_per_m2": 0.5, "asymmetry": 0.0, "isotope": "45Sc", "quadrupole_coupling_size_MHz": 2.65, "highest_NQR_line_MHz": 0.567}, "Cu": {"Vzz_1e21_V_per_m2": -1.07, "asymmetry": 0.0, "Vzz_axis": "along c (along its bonds to Cu and Sc)", "isotope": "63Cu", "quadrupole_coupling_size_MHz": 5.67, "highest_NQR_line_MHz": 2.83}}}, "structure": {"cell": {"a": 3.269, "c": 8.327}, "sites": [["Sc", "2a", 0, 0, 0], ["Cu", "4e", 0, 0, 0.3253]], "relaxed_in": "r²SCAN", "starting_structure": "a calculated one from the Materials Project"}, "ground_state": {"method": "r²SCAN", "program": "our DFT code", "energy_above_hull_meV_per_atom": 0, "magnetic_order": "none"}, "notes_on_the_results": {"notes": ["By Löwdin's projections, Cu's d orbitals hold 9.72 electrons, and dxy + dx²−y² − (dxz + dyz)/2 − dz² is +0.01, with z along the axis of Vzz. These counts move charge from anions to cations, so they compare only between sites with like neighbours, and to about 0.03 electron. A positive imbalance makes Vzz more positive, but uneven p orbitals, which aren't counted, often outweigh it.", "At Sc, a coarser mesh of k-points may change the gradient by up to a quarter, or by 0.04 × 10²¹ V/m² where it is small.", "The remaining notes are on the crystal's structure and ground state.", "Only estimates put some other structures of this formula higher, so one may still be lower. They rest partly on a stored DFT result in VASP's r²SCAN, shifted by a fit to the scale of our DFT code's r²SCAN, and partly on a structure that a learned potential relaxed, and DFT didn't."]}, "run_times": {"this_property": ["Our DFT code, r²SCAN single point with electric field gradients (3 atoms, 23,328 k-points): 18 s on 16 vCPUs (Intel Xeon).", "Our DFT code, r²SCAN single point with electric field gradients (3 atoms, 9,000 k-points): 9 s on 4 vCPUs (AMD EPYC).", "Our DFT code, r²SCAN single point (3 atoms, 4,800 k-points): 7 s on 4 vCPUs (AMD EPYC).", "Together these used 5.9 vCPU-minutes."]}}